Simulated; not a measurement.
{"formula": "La6Mg23Bi", "space_group": "Fm-3m", "property": "relaxed structure and formation energy", "method": {"name": "r²SCAN", "program": "dft", "known_error": "On alloys and other crystals with few anions or none in our tests, it missed measured formation enthalpies by 0.05 eV per atom and volumes by 1.5% on average. Its competing phases and elements may have used any of our builds. Put on one zero, their energies agreed within 0.13 meV per atom in nine of ten, but about one magnetic run in fifty ended in another state."}, "notes": ["A learned potential took the relaxation's first steps, and DFT finished it. No distortion of lower symmetry was looked for, except any that an order of spins or orbitals brings, so the crystal may be unstable against one.", "The values with spin–orbit coupling rest on a further run, with no atom moved. All the others leave it out.", "The hull is built from a list of measured and predicted phases of these elements, in the same method. Most of those were relaxed by a learned potential and then loosely by DFT, which in a few left the potential's cell as it was.", "Without spin–orbit coupling, which lowers free atoms of Tl, Pb, Bi and Po, the cohesive energy is too high.", "The states at the Fermi level are averaged over about 0.1 eV.", "A label such as Mg1 counts that element's sites, in the structure's order.", "The formation energy is relative to double hcp La, hcp Mg and rhombohedral Bi.", "Our list of phases has no other structure of this formula, so none was compared."], "structure": {"cell": {"a": 14.729}, "sites": [["La", "24e", 0.2801, 0, 0], ["Mg", "4a", 0, 0, 0], ["Mg", "24d", 0, 0.25, 0.25], ["Mg", "32f", 0.1243, 0.1243, 0.1243], ["Mg", "32f", 0.3284, 0.3284, 0.3284], ["Bi", "4b", 0.5, 0.5, 0.5]], "relaxed_in": "r²SCAN", "before_relaxation": {"source": "a guess, made by putting other elements into another crystal's structure, and relaxing or resizing it with learned potentials", "space_group": "Fm-3m", "cell": {"a": 14.682}, "sites": [["La", "24e", 0.2798, 0, 0], ["Mg", "4a", 0, 0, 0], ["Mg", "24d", 0, 0.25, 0.25], ["Mg", "32f", 0.1223, 0.1223, 0.1223], ["Mg", "32f", 0.3289, 0.3289, 0.3289], ["Bi", "4b", 0.5, 0.5, 0.5]]}}, "values": {"formation_energy_eV_per_atom": -0.206, "energy_above_hull_meV_per_atom": 0, "cohesive_energy_eV_per_atom": 2.38, "band_gap_eV": 0.0, "states_at_fermi_level_per_eV_per_atom": 0.61, "unenhanced_sommerfeld_coefficient_mJ_per_K2_per_mol_of_atoms": 1.44, "density_g_per_cm3": 3.33, "volume_Å3_per_atom": 26.63, "magnetic_order": "none", "formation_energy_with_spin_orbit_eV_per_atom": -0.206, "band_gap_with_spin_orbit_eV": 0.0, "states_at_fermi_level_with_spin_orbit_per_eV_per_atom": 0.6, "dimensions_of_bonding": 3, "is_polar": false, "nearest_neighbours_Å": {"Mg–Mg": 3.01, "La–Bi": 3.24}, "neighbours": {"La": "1 Bi at 3.24 Å and 12 Mg (4 at 3.46, 4 at 3.64 and 4 at 3.71 Å)", "Mg1": "8 Mg at 3.17 Å [cube]", "Mg2": "8 Mg (4 at 3.01 and 4 at 3.20 Å) and 4 La at 3.71 Å [icosahedron]", "Mg3": "10 Mg (7 at 3.16 to 3.20 and 3 at 3.66 Å) and 3 La at 3.46 Å", "Mg4": "9 Mg (3 at 3.01, 3 at 3.16 and 3 at 3.27 Å) and 3 La at 3.64 Å [icosahedron]", "Bi": "6 La at 3.24 Å [octahedron]"}, "lowest_mixture_of_other_formulas": [{"formula": "LaMg3", "space_group": "Fm-3m", "share_of_atoms": 0.473, "formation_energy_eV_per_atom": -0.152, "structure_is_from": "the Materials Project"}, {"formula": "La2Mg17", "space_group": "P6_3/mmc", "share_of_atoms": 0.461, "formation_energy_eV_per_atom": -0.093, "structure_is_from": "the Materials Project"}, {"formula": "LaBi", "space_group": "Fm-3m", "share_of_atoms": 0.067, "formation_energy_eV_per_atom": -1.312, "structure_is_from": "the Materials Project"}], "energy_above_that_mixture_meV_per_atom": -4}, "notes_on_the_results": {"notes": ["The relaxed crystal is itself among the listed phases, one built by analogy with a form of La₆Mg₂₃Sb.", "No lower state came from starting with parallel or opposed spins."]}, "run_times": {"relaxation_and_ground_state": ["The learned potential PET-MAD, first guess at the structure, which DFT may not use (30 atoms): 11 s on 4 vCPUs (AMD EPYC).", "r²SCAN single point, 2 runs (30 atoms): 33 s (4×4×4 k-mesh, light settings) and 47 s (16 k-points, spin-polarised) on 4 vCPUs (Intel Xeon).", "r²SCAN single point, 9 runs: from 7 s (30 atoms, 5×5×5 k-mesh) to 51 s (30 atoms, 4×4×4 k-mesh, spin-polarised, light settings) on 16 vCPUs, summing to 4.3 min.", "r²SCAN relaxation (30 atoms, 4×4×4 k-mesh, 5 steps): 23 s on 16 vCPUs (Intel Xeon).", "r²SCAN single point with band energies (30 atoms, 4×4×4 k-mesh, bands at 32 k-points): 42 s on 16 vCPUs (Intel Xeon).", "r²SCAN single point with density of states (30 atoms, 3×3×3 k-mesh, 6×6×6 k-mesh for the density of states): 7 s on 16 vCPUs (AMD EPYC).", "r²SCAN+SOC single point with density of states (30 atoms, 3×3×3 k-mesh, 6×6×6 k-mesh for the density of states): 23 s on 16 vCPUs (AMD EPYC).", "Together these used 1.7 vCPU-hours."]}}